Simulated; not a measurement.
{"series": "Loss of CF3 from Mg(CF3)Z as a radical, in the gas", "what_changes": "the ligand Z, which stays", "about": "These values are gathered from the members' own records, and the series may have further members that aren't given here. A pair of members is compared in the methods that have both. The methods disagree on it if two put it in opposite orders, each by more than any stated margin, and it's otherwise too close to tell if one is within that margin. Signs are counted likewise. A percentage is null where the mean size is within the margin. Agreement between methods doesn't show that they're right.", "quantities": [{"quantity": "the reaction's enthalpy at 298 K, in kJ/mol", "methods_and_checks": ["Single points, in Gaussian bases, on PBE0-D3(BJ) structures, with shared vibrational and spin–orbit terms. CCSD(T) is in a triple-zeta basis, with MP2's correction to quadruple zeta. A member may never have been made. The check that follows covers only the members that are marked as within it. On 36 measured main-group bond enthalpies (nearly all to H, halogens or alkyls, and none of them to Ga or In), ωB97M-V is off by a mean of 10 kJ/mol (3.1%), and passes the marks that were set beforehand."], "members": [{"member": "MgCp(CF3) (Z = Cp)", "ωB97M-V": 304.7, "PBE0-D3(BJ)": 266.9, "r²SCAN-D4": 260.5, "ωB97M(2)": 282.7, "CCSD(T)": 289.4}, {"member": "Mg(CF3)2 (Z = CF3, trifluoromethyl)", "ωB97M-V": 276.8, "PBE0-D3(BJ)": 242.8, "r²SCAN-D4": 236.2, "ωB97M(2)": 261.6, "CCSD(T)": 267.7}, {"member": "Mg(CF3)Cl (Z = Cl)", "ωB97M-V": 282.0, "PBE0-D3(BJ)": 246.3, "r²SCAN-D4": 240.4, "ωB97M(2)": 261.6, "CCSD(T)": 269.7}], "agreement": {"margin": 4.0, "all methods": {"on_each_member's_sign": {"agree": 3, "disagree": 0}, "on_each_pair's_order": {"agree": 2, "disagree": 0, "too_close_to_tell": 1}}, "PBE0-D3(BJ) against ωB97M-V": {"on_each_member's_sign": {"agree": 3, "disagree": 0}, "on_each_pair's_order": {"agree": 2, "disagree": 0, "too_close_to_tell": 1}, "mean_difference": -35.8, "mean_absolute_difference_as_percent_of_the_mean_size": 12.4, "mean_absolute_difference_in_changes_between_members_as_percent_of_their_mean_size": 13.6}, "r²SCAN-D4 against ωB97M-V": {"on_each_member's_sign": {"agree": 3, "disagree": 0}, "on_each_pair's_order": {"agree": 3, "disagree": 0}, "mean_difference": -42.1, "mean_absolute_difference_as_percent_of_the_mean_size": 14.6, "mean_absolute_difference_in_changes_between_members_as_percent_of_their_mean_size": 12.9}, "ωB97M(2) against ωB97M-V": {"on_each_member's_sign": {"agree": 3, "disagree": 0}, "on_each_pair's_order": {"agree": 2, "disagree": 0, "too_close_to_tell": 1}, "mean_difference": -19.2, "mean_absolute_difference_as_percent_of_the_mean_size": 6.7, "mean_absolute_difference_in_changes_between_members_as_percent_of_their_mean_size": 24.4}, "CCSD(T) against ωB97M-V": {"on_each_member's_sign": {"agree": 3, "disagree": 0}, "on_each_pair's_order": {"agree": 2, "disagree": 0, "too_close_to_tell": 1}, "mean_difference": -12.2, "mean_absolute_difference_as_percent_of_the_mean_size": 4.3, "mean_absolute_difference_in_changes_between_members_as_percent_of_their_mean_size": 22.2}}}, {"quantity": "the length of the bond that breaks, in Å", "methods_and_checks": ["Relaxed in PBE0-D3(BJ), in the DFT code. On 33 measured gas-phase bond lengths, PBE0-D3(BJ) is off by a mean of 0.009 Å (0.5%), and passes the marks that were set beforehand."], "members": [{"member": "MgCp(CF3) (Z = Cp)", "PBE0-D3(BJ)": 2.139}, {"member": "Mg(CF3)2 (Z = CF3, trifluoromethyl)", "PBE0-D3(BJ)": 2.14}, {"member": "Mg(CF3)Cl (Z = Cl)", "PBE0-D3(BJ)": 2.133}]}]}